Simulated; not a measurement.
{"formula": "Ga3BN4", "space_group": "Cm", "property": "thermal expansion", "method": {"name": "harmonic phonons by finite displacements in r²SCAN", "program": "Our DFT code for the forces and phonopy 4.13 for the interpolation, with our own scripts for the force constants and sums", "known_error": "In our tests of r²SCAN, 11 of 136 crystals with a measured structure had an imaginary mode, and in 7 crystals whose lowest mode was at 20i to 73i cm⁻¹, VASP's lay within 9 cm⁻¹ of it."}, "notes": ["Wavevectors q are in the reciprocal axes of the conventional cell.", "The remaining notes are on the crystal's structure and ground state.", "The gap in r²SCAN is typically 20 to 30% too narrow, by our tests."], "caution": "Some of these results are doubtful; see the notes after them.", "values": {"mean_linear_expansion_at_300_K_1e-6_per_K": null}, "structure": {"cell": {"a": 11.122, "b": 3.045, "c": 5.264, "beta": 117}, "sites": [["Ga", "2a", 0, 0, 0], ["Ga", "2a", 0.2404, 0, 0.5795], ["Ga", "2a", 0.4822, 0, 0.4809], ["B", "2a", 0.7351, 0, 0.0501], ["N", "2a", 0.0517, 0, 0.3894], ["N", "2a", 0.2871, 0, 0.256], ["N", "2a", 0.5748, 0, 0.8993], ["N", "2a", 0.8011, 0, 0.8373]], "relaxed_in": "r²SCAN", "starting_structure": "an ordered model of a disordered alloy, made by putting other elements into a structure from the Materials Project or the Crystallography Open Database and relaxing it with the learned potential PET-OMat"}, "ground_state": {"method": "r²SCAN", "program": "our DFT code", "energy_above_hull_meV_per_atom": 271, "magnetic_order": "none"}, "notes_on_the_results": {"notes": ["No expansion was calculated, since the quasi-harmonic approximation needs every phonon to be real.", "There are imaginary modes at 5 of the 12 wavevectors that were calculated. The lowest calculated mode is 214i cm⁻¹ at q = (0, 0, 1/2). It has 43% of its kinetic energy on N, 42% on B and 15% on Ga, and moves the atoms mostly along b. B moves furthest. So the crystal would distort at 0 K, unless zero-point motion prevents it. Heat can make such a structure stable, which harmonic phonons can't show.", "The remaining notes are on the crystal's structure and ground state.", "Another structure of this formula, one from the Materials Project in space group P-43m, lies 45 meV per atom below the crystal."]}, "run_times": {"this_property": ["Our DFT code, r²SCAN single point, 131 runs: from 9 s (8 atoms, 192 k-points) to 30 s (16 atoms, 96 k-points) on 4 vCPUs, summing to 40 min.", "Our DFT code, r²SCAN single point, 108 runs: from 7 s (24 atoms, 64 k-points) to 31 s (48 atoms, 32 k-points) on 16 vCPUs, summing to 32 min.", "Our DFT code, r²SCAN DFPT permittivity and Born charges with their ground state (8 atoms, 200 k-points, further k-points of its own for the field's response): 3 s on one H100 GPU.", "phonopy, phonon spectrum and thermal properties from given force constants (8 atoms): 6 s on 4 vCPUs (AMD EPYC).", "phonopy, phonon density of states from given force constants (8 atoms): 3 s on 4 vCPUs (Intel Xeon).", "Together these used 11 vCPU-hours and 3 s of an H100."]}}